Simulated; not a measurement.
{"reaction": "Mn(nacnac)2 → Mn(nacnac) + nacnac", "what": "Loss of nacnac from bis(N,N'-dimethyl-2,4-pentanediiminato)manganese as a radical, in the gas", "ligands": {"nacnac": "N,N'-dimethyl-2,4-pentanediiminato"}, "about": "Each species is calculated as one uncharged molecule in vacuum, in its lowest form found, whatever its form in a real solid, liquid or vapour. Molecules are chosen to fill series, and some have never been made.", "series": ["Loss of nacnac from M(nacnac)2 as a radical, in the gas", "Loss of X from MnX2 as a radical, in the gas"], "method": {"program": "The DFT code, in Gaussian basis sets, with all electrons and scalar relativity (X2C).", "structures": "Shapes, conformers and spins were searched with the learned potential OrbMol-v2. The lowest few of each spin were then relaxed in PBE0-D3(BJ), which also gave the harmonic vibrations. That used x2c-TZVPPall on C and H, and the energies' basis on other atoms.", "energies": "Single points on those structures, each with a search for lower electronic states, in x2c-TZVPPall (quadruple zeta from K on) with added diffuse functions, and with no counterpoise correction. Open shells are unrestricted, and so is a singlet where that lowers it. Each species has the spin that is lowest in ωB97M-V, which is the main method. ωB97M(2) is a double hybrid. Its second-order term can fail badly for a partly filled d shell, above all in the first row.", "thermal_terms": "An ideal gas at 1 bar, of rigid rotors with PBE0-D3(BJ)'s unscaled harmonic vibrations. The entropy of modes under about 100 cm⁻¹ is damped by Grimme's formula. Only one conformer counts, so entropies and free energies of floppy molecules are rough. All the methods share these terms, and the spin–orbit shift.", "charges_and_bond_orders": "Intrinsic charges and spin populations come from the DFT code's own form of intrinsic atomic orbitals, and bond orders are Wiberg–Mayer indices in similar orbitals.", "spin_orbit_coupling": "Only degenerate radicals' first-order lowering is counted, from their PBE0 orbitals, or for a free atom from the DFT code's built-in PBE atom."}, "check_against_measurements": "This reaction counts as unchecked, as the check had too few cases like it. On 30 measured transition metals' bond enthalpies (nearly all to F, Cl or methyl, and none of them to Zr or Hf), ωB97M-V is off by a mean of 18 kJ/mol (4.8%), and passes the marks that were set beforehand.", "check_of_the_search": "Of 139 random reactions that were searched again, with 2.5 times the effort and other random starts, 0 of 263 species and 2 of 32 saddles came out over 4 kJ/mol lower. The largest fall in a barrier was 41 kJ/mol (13%). The reaction enthalpies moved by a mean of 0.1 kJ/mol (0.04%). That leaves out 1 whose repeat hadn't ended.", "products_less_reactants": {"enthalpy_at_298_K_kJ_per_mol": {"ωB97M-V": 417.2, "PBE0-D3(BJ)": 396.3, "r²SCAN-D4": 387.9, "ωB97M(2)": 406.0}, "agreement": "The 4 values agree on its sign. They span 29 kJ/mol, or 7% of ωB97M-V's.", "its_parts_kJ_per_mol": {"ωB97M-V electronic energy": 427.2, "spin–orbit shift": 0.0, "PBE0-D3(BJ) zero-point energy": -9.4, "heating to 298 K": -0.5}, "PBE0-D3(BJ)_entropy_at_298_K_J_per_mol_K": 207, "ωB97M-V_Gibbs_energy_at_1_bar_kJ_per_mol": {"298 K": 356, "500 K": 311, "700 K": 267}, "D3(BJ)_dispersion's_part_of_PBE0's_value_kJ_per_mol": 27.0}, "the_broken_bond_in_PBE0-D3(BJ)": {"ligand": "nacnac", "binds": "by 2 of its 2 possible donor atoms", "distances_Å": {"Mn–N": [2.069, 2.069]}, "sum_of_those_bonds'_orders": 0.64, "ligand's_intrinsic_charge_e": -0.65, "ligand's_Bader_charge_e": -0.71, "electronic_energy_to_part_the_unrelaxed_fragments_kJ_per_mol": 446, "their_relaxation_afterwards_kJ_per_mol": {"the rest": -1, "the ligand": -41}}, "ceilings_on_the_rate": {"method": "A rough ceiling, as no path was searched: the equilibrium constant, times the rate at which the two products would rejoin if every collision of hard spheres 5 Å across did so, and at most kT/h. A barrier to rejoining, a change of spin or the need to line up makes the real rate lower, perhaps by powers of ten. It's the forward rate alone, in the high-pressure limit, so a small molecule at a reactor's pressure can be far slower, and a surface far faster. The rates aren't checked against measurements, and an error of 10 kJ/mol changes one 8-fold at 300 °C. The methods share their entropies, whose error can be tenfold too, and isn't in the spread.", "200 °C": {"log10_of_the_rate_per_s": {"ωB97M-V": -25.4, "PBE0-D3(BJ)": -23.1, "r²SCAN-D4": -22.1, "ωB97M(2)": -24.1}, "spread_across_methods_in_powers_of_ten": 3.2, "in_ωB97M-V": {"set_by": "the products' parting", "ΔH_kJ_per_mol": 415, "log10_of_the_prefactor_of_exp(−ΔH/RT)_per_s": 20.5}}, "300 °C": {"log10_of_the_rate_per_s": {"ωB97M-V": -17.3, "PBE0-D3(BJ)": -15.4, "r²SCAN-D4": -14.6, "ωB97M(2)": -16.3}, "spread_across_methods_in_powers_of_ten": 2.7, "in_ωB97M-V": {"set_by": "the products' parting", "ΔH_kJ_per_mol": 414, "log10_of_the_prefactor_of_exp(−ΔH/RT)_per_s": 20.4}}, "400 °C": {"log10_of_the_rate_per_s": {"ωB97M-V": -11.6, "PBE0-D3(BJ)": -10.0, "r²SCAN-D4": -9.4, "ωB97M(2)": -10.8}, "spread_across_methods_in_powers_of_ten": 2.3, "in_ωB97M-V": {"set_by": "the products' parting", "ΔH_kJ_per_mol": 413, "log10_of_the_prefactor_of_exp(−ΔH/RT)_per_s": 20.4}}}, "species": [{"species": "Mn(nacnac)2", "name": "bis(N,N'-dimethyl-2,4-pentanediiminato)manganese", "formula": "C14H26MnN4", "spin": "sextet", "⟨S²⟩_in_ωB97M-V": 8.757, "spins_tried": ["doublet", "quartet", "sextet"], "electronic_energies_of_other_low_spins_over_this_one_kJ_per_mol": {"quartet": {"ωB97M-V": 85.1, "PBE0-D3(BJ)": 81.9, "r²SCAN-D4": 38.5, "ωB97M(2)": 52.6}}, "starts_relaxed": {"by the learned potential": 46, "by DFT, until clearly higher": 3}, "in_PBE0-D3(BJ)": {"bonds_to_the_centre": [{"ligand": "nacnac", "count": 2, "binds": "by 2 of its 2 possible donor atoms", "distances_Å": {"Mn–N": [2.069, 2.069]}, "sum_of_those_bonds'_orders": 0.64, "ligand's_intrinsic_charge_e": -0.65}], "angles_degrees": {"N–Mn–N": [93, 118, 119]}, "centre's_charge_e": {"intrinsic": 1.31, "Bader": 1.41}, "centre's_intrinsic_spin_population": 4.7, "dipole_moment_D": 0.0, "highest_filled_level_eV": -4.62, "orbital_gap_eV": 3.78, "zero_point_energy_kJ_per_mol": 1013.9, "entropy_at_298_K_J_per_mol_K": 686, "strongest_harmonic_infrared_bands_[cm⁻¹,km/mol]": [[1425, 484], [1544, 1052], [1578, 413], [1619, 691], [2996, 351]], "atoms_Å": "Mn 0.000 0.000 0.000; C 3.269 -2.951 0.185; C 2.500 -1.663 0.065; N 1.185 -1.689 0.150; C 0.522 -2.958 0.358; C 3.268 -0.503 -0.134; C 2.870 0.836 -0.284; C 3.979 1.834 -0.485; N 1.622 1.258 -0.261; C 1.357 2.671 -0.430; H 3.075 -3.431 1.147; H 4.339 -2.780 0.094; H 2.964 -3.660 -0.588; H 0.706 -3.671 -0.456; H 0.821 -3.445 1.294; H -0.556 -2.796 0.408; H 4.335 -0.668 -0.179; H 4.952 1.349 -0.481; H 3.860 2.363 -1.434; H 3.967 2.593 0.302; H 0.280 2.841 -0.388; H 1.709 3.055 -1.394; H 1.815 3.284 0.355; C -3.767 0.283 -2.270; C -2.760 0.269 -1.152; N -1.492 0.045 -1.432; C -1.108 -0.179 -2.809; C -3.268 0.503 0.137; C -2.610 0.558 1.377; C -3.479 0.835 2.574; N -1.314 0.387 1.550; C -0.769 0.470 2.888; H -3.520 1.051 -3.007; H -4.769 0.477 -1.895; H -3.775 -0.672 -2.800; H -1.591 -1.061 -3.246; H -1.338 0.675 -3.457; H -0.031 -0.342 -2.859; H -4.335 0.667 0.182; H -3.156 1.743 3.089; H -3.414 0.021 3.300; H -4.521 0.955 2.285; H 0.308 0.302 2.847; H -1.190 -0.283 3.564; H -0.928 1.452 3.349"}}, {"species": "Mn(nacnac)", "name": "(N,N'-dimethyl-2,4-pentanediiminato)manganese", "formula": "C7H13MnN2", "spin": "septet", "⟨S²⟩_in_ωB97M-V": 12.004, "spins_tried": ["singlet", "triplet", "quintet", "septet"], "electronic_energies_of_other_low_spins_over_this_one_kJ_per_mol": {"broken-symmetry quintet (a mixture of spins, with ⟨S²⟩ = 6.76 in ωB97M-V)": {"ωB97M-V": 23.5, "PBE0-D3(BJ)": 54.1, "r²SCAN-D4": 62.6, "ωB97M(2)": 56.8}}, "starts_relaxed": {"by the learned potential": 48, "by DFT, until clearly higher": 4}, "in_PBE0-D3(BJ)": {"bonds_to_the_centre": [{"ligand": "nacnac", "count": 1, "binds": "by 2 of its 2 possible donor atoms", "distances_Å": {"Mn–N": [2.066, 2.066]}, "sum_of_those_bonds'_orders": 0.63, "ligand's_intrinsic_charge_e": -0.75}], "angles_degrees": {"N–Mn–N": [92]}, "centre's_charge_e": {"intrinsic": 0.75, "Bader": 0.69}, "centre's_intrinsic_spin_population": 5.68, "dipole_moment_D": 2.53, "highest_filled_level_eV": -4.1, "orbital_gap_eV": 3.01, "zero_point_energy_kJ_per_mol": 508.0, "entropy_at_298_K_J_per_mol_K": 457, "strongest_harmonic_infrared_bands_[cm⁻¹,km/mol]": [[1420, 199], [1528, 283], [1587, 254], [1615, 310], [3007, 152]], "atoms_Å": "Mn 0.000 0.000 0.000; C 4.397 -0.428 -0.101; C 3.002 0.078 -0.343; N 1.980 -0.547 0.216; C 2.250 -1.705 1.045; C 2.888 1.206 -1.167; C 1.743 1.901 -1.576; C 1.972 3.085 -2.475; N 0.509 1.584 -1.225; C -0.582 2.397 -1.727; H 4.501 -1.461 -0.440; H 4.633 -0.421 0.966; H 5.132 0.182 -0.621; H 2.876 -1.464 1.912; H 2.743 -2.512 0.492; H 1.305 -2.099 1.425; H 3.822 1.596 -1.544; H 3.031 3.225 -2.677; H 1.582 3.999 -2.021; H 1.450 2.957 -3.426; H -0.641 2.389 -2.821; H -0.511 3.441 -1.404; H -1.525 2.001 -1.346"}}, {"species": "nacnac", "name": "the neutral radical of the N,N'-dimethyl-2,4-pentanediiminato ligand", "formula": "C7H13N2", "smiles": "C[N]C(C)=CC(C)=NC", "spin": "doublet", "⟨S²⟩_in_ωB97M-V": 0.799}], "run_times": ["search over shapes, conformers and spins, with the learned potential OrbMol-v2, 3 runs (22 to 45 atoms): 84 to 649 s each on 4 vCPUs (AMD EPYC).", "PBE0-D3(BJ) relaxations and vibrations, in the DFT code (45 atoms): 11,879 s on 16 vCPUs (AMD EPYC).", "single points in four functionals, with PBE0's charges and bond orders, in the DFT code, 2 runs (45 atoms): 467 to 1,234 s each on 16 vCPUs (AMD EPYC).", "PBE0-D3(BJ) relaxations and vibrations, in the DFT code, 2 runs (22 to 23 atoms): 94 to 1,609 s each on 8 vCPUs (AMD EPYC).", "single points in four functionals, with PBE0's charges and bond orders, in the DFT code, 3 runs (22 to 23 atoms): 58 to 968 s each on 8 vCPUs (AMD EPYC).", "PBE0-D3(BJ) single points of the two unrelaxed fragments, in the DFT code (23 atoms): 15 s on 16 vCPUs (AMD EPYC)."]}